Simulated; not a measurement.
{"formula": "Hf2Zr2C3", "space_group": "C2/m", "property": "electric field gradients and quadrupole couplings", "method": {"name": "r²SCAN", "program": "dft", "known_error": "In our tests on 74 crystals, 83 quadrupole couplings of various elements lay typically 10% from the measured ones, and within 25% four times in five, though small ones can be far off."}, "notes": ["The gradients are for atoms at rest. Vzz is the tensor's principal value of largest size. A coupling is the size of eQVzz/h, for the isotope's tabulated quadrupole moment Q (Stone, IAEA, INDC(NDS)-0833, 2021). A site's number counts its element's sites in the structure's order.", "Spin–orbit coupling is left out, which can move the gradients at and beside Hf. In our tests it moved some heavy elements' by next to nothing, and Bi's in Bi₂Se₃ by over half."], "caution": "Some of these results are doubtful; see the notes after them.", "structure": {"cell": {"a": 10.911, "b": 3.314, "c": 5.735, "beta": 99.52}, "sites": [["Hf", "4i", 0.3741, 0, 0.1098], ["Zr", "4i", 0.1329, 0, 0.3683], ["C", "2a", 0, 0, 0], ["C", "4i", 0.2508, 0, 0.7507]], "relaxed_in": "r²SCAN", "starting_structure": "a calculated one from the Alexandria database"}, "values": {"sites": {"Hf": {"Vzz_1e21_V_per_m2": 18.5, "asymmetry": 0.06, "Vzz_axis": "towards a neighbouring C", "isotope": "177Hf", "quadrupole_coupling_size_MHz": 1510, "highest_NQR_line_MHz": 323}, "Zr": {"Vzz_1e21_V_per_m2": -8.17, "asymmetry": 0.36, "isotope": "91Zr", "quadrupole_coupling_size_MHz": 34.8, "highest_NQR_line_MHz": 10.2}, "C1": {"Vzz_1e21_V_per_m2": 0.71, "asymmetry": 0.41}, "C2": {"Vzz_1e21_V_per_m2": 0.43, "asymmetry": 0.06}}}, "ground_state": {"method": "r²SCAN", "program": "dft", "energy_above_hull_meV_per_atom": 20, "magnetic_order": "none"}, "notes_on_the_results": {"notes": ["At Zr, C1 and C2, a coarser mesh of k-points may change the gradient by up to a quarter, or by 0.04 × 10²¹ V/m² where it is small."]}, "run_times": {"this_property": ["r²SCAN single point with electric field gradients, 2 runs (7 atoms): 14 s (1,920 k-points) and 28 s (3,960 k-points) on 16 vCPUs (AMD EPYC)."]}}